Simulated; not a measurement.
{"series": "Core levels of the products of the adsorption of EtSH on bare silicides and aluminides", "what_changes": "the compound", "about": "These values are gathered from the members' own records, and the series may have further members that aren't given here. A pair of members is compared in the methods that have both. The methods disagree on it if two put it in opposite orders, each by more than any stated margin, and it's otherwise too close to tell if one is within that margin. Signs are counted likewise. A percentage is null where the mean size is within the margin. Agreement between methods doesn't show that they're right.", "quantities": [{"quantity": "S 2p3/2 binding energy from the Fermi level, in eV", "methods_and_checks": ["Plane-wave PAW DFT in VASP 6.6.1, as the difference of total energies with and without a core hole, corrected on a surface for the hole's periodic images. Each functional takes the same structure, which r²SCAN+rVV10 in our DFT code relaxed, mostly from a learned potential's proposal. Each element's binding energies are tied to one measured line, so the functionals' agreement on their size shows little, and it's their changes between members that test them. The runs have a frozen core, and on our test molecules r²SCAN's 2p shifts of Al, Si, P and S were on average 6 to 7% larger than all-electron PySCF's, by up to 0.6 eV, and some metals' were off by as large a share or more. A small shift whose initial- and final-state parts nearly cancel can be off by a larger one. A member with unlike atoms of an element gives the sort that its note names. Unless the quantity names an element, that atom can be of another element from one member to the next, as the one that binds comes first. Outside metals each face has its own zero, its vacuum level, so a change of binding energy between faces includes that of their potentials, and spectra wouldn't show it as it stands. Members can differ in their site and coverage, and their own records have the known errors."], "members": [{"member": "bare NiSi(010), in the setting Pnma, whose b is the shortest axis", "note": "2p3/2 of S in C2H5S, bonded to C, and to 2 Si of the surface; its sort is unchecked against measurements", "r²SCAN": 162.79, "RPBE": 162.77, "PBEsol": 162.82}, {"member": "bare RuAl(110)", "note": "2p3/2 of S in C2H5S, bonded to C, and to 2 Ru of the surface; its sort is unchecked against measurements", "r²SCAN": 162.23, "RPBE": 162.29, "PBEsol": 162.36}], "agreement": {"margin": 0.1, "all methods": {"on_each_member's_sign": {"agree": 2, "disagree": 0}, "on_each_pair's_order": {"agree": 1, "disagree": 0}}, "RPBE against r²SCAN": {"on_each_member's_sign": {"agree": 2, "disagree": 0}, "on_each_pair's_order": {"agree": 1, "disagree": 0}, "mean_difference": 0.02, "mean_absolute_difference_as_percent_of_the_mean_size": 0.0, "mean_absolute_difference_in_changes_between_members_as_percent_of_their_mean_size": 14.3}, "PBEsol against r²SCAN": {"on_each_member's_sign": {"agree": 2, "disagree": 0}, "on_each_pair's_order": {"agree": 1, "disagree": 0}, "mean_difference": 0.08, "mean_absolute_difference_as_percent_of_the_mean_size": 0.0, "mean_absolute_difference_in_changes_between_members_as_percent_of_their_mean_size": 17.9}}}, {"quantity": "shift from free EtSH's S bonded to H and C, in eV", "methods_and_checks": ["Plane-wave PAW DFT in VASP 6.6.1, as the difference of total energies with and without a core hole, corrected on a surface for the hole's periodic images. Each functional takes the same structure, which r²SCAN+rVV10 in our DFT code relaxed, mostly from a learned potential's proposal. Each element's binding energies are tied to one measured line, so the functionals' agreement on their size shows little, and it's their changes between members that test them. The runs have a frozen core, and on our test molecules r²SCAN's 2p shifts of Al, Si, P and S were on average 6 to 7% larger than all-electron PySCF's, by up to 0.6 eV, and some metals' were off by as large a share or more. A small shift whose initial- and final-state parts nearly cancel can be off by a larger one. A member with unlike atoms of an element gives the sort that its note names. Unless the quantity names an element, that atom can be of another element from one member to the next, as the one that binds comes first. Outside metals each face has its own zero, its vacuum level, so a change of binding energy between faces includes that of their potentials, and spectra wouldn't show it as it stands. Members can differ in their site and coverage, and their own records have the known errors."], "members": [{"member": "bare NiSi(010), in the setting Pnma, whose b is the shortest axis", "note": "2p3/2 of S in C2H5S, bonded to C, and to 2 Si of the surface; counted from free EtSH's S bonded to H and C; its sort is unchecked against measurements", "r²SCAN": -1.66, "RPBE": -1.85, "PBEsol": -1.67}, {"member": "bare RuAl(110)", "note": "2p3/2 of S in C2H5S, bonded to C, and to 2 Ru of the surface; counted from free EtSH's S bonded to H and C; its sort is unchecked against measurements", "r²SCAN": -2.19, "RPBE": -2.29, "PBEsol": -2.06}], "agreement": {"margin": 0.1, "all methods": {"on_each_member's_sign": {"agree": 2, "disagree": 0}, "on_each_pair's_order": {"agree": 1, "disagree": 0}}, "RPBE against r²SCAN": {"on_each_member's_sign": {"agree": 2, "disagree": 0}, "on_each_pair's_order": {"agree": 1, "disagree": 0}, "mean_difference": -0.145, "mean_absolute_difference_as_percent_of_the_mean_size": 7.5, "mean_absolute_difference_in_changes_between_members_as_percent_of_their_mean_size": 17.0}, "PBEsol against r²SCAN": {"on_each_member's_sign": {"agree": 2, "disagree": 0}, "on_each_pair's_order": {"agree": 1, "disagree": 0}, "mean_difference": 0.06, "mean_absolute_difference_as_percent_of_the_mean_size": 3.6, "mean_absolute_difference_in_changes_between_members_as_percent_of_their_mean_size": 26.4}}}, {"quantity": "C 1s binding energy from the Fermi level, in eV", "methods_and_checks": ["Plane-wave PAW DFT in VASP 6.6.1, as the difference of total energies with and without a core hole, corrected on a surface for the hole's periodic images. Each functional takes the same structure, which r²SCAN+rVV10 in our DFT code relaxed, mostly from a learned potential's proposal. Each element's binding energies are tied to one measured line, so the functionals' agreement on their size shows little, and it's their changes between members that test them. The runs have a frozen core, and on our test molecules r²SCAN's 2p shifts of Al, Si, P and S were on average 6 to 7% larger than all-electron PySCF's, by up to 0.6 eV, and some metals' were off by as large a share or more. A small shift whose initial- and final-state parts nearly cancel can be off by a larger one. A member with unlike atoms of an element gives the sort that its note names. Unless the quantity names an element, that atom can be of another element from one member to the next, as the one that binds comes first. Outside metals each face has its own zero, its vacuum level, so a change of binding energy between faces includes that of their potentials, and spectra wouldn't show it as it stands. Members can differ in their site and coverage, and their own records have the known errors."], "members": [{"member": "bare NiSi(010), in the setting Pnma, whose b is the shortest axis", "note": "1s of C in C2H5S, bonded to 2 H, C and S; its sort is unchecked against measurements", "r²SCAN": 285.01, "RPBE": 284.96, "PBEsol": 284.97}, {"member": "bare RuAl(110)", "note": "1s of C in C2H5S, bonded to 2 H, C and S; its sort is unchecked against measurements", "r²SCAN": 284.5, "RPBE": 284.51, "PBEsol": 284.55}], "agreement": {"margin": 0.1, "all methods": {"on_each_member's_sign": {"agree": 2, "disagree": 0}, "on_each_pair's_order": {"agree": 1, "disagree": 0}}, "RPBE against r²SCAN": {"on_each_member's_sign": {"agree": 2, "disagree": 0}, "on_each_pair's_order": {"agree": 1, "disagree": 0}, "mean_difference": -0.02, "mean_absolute_difference_as_percent_of_the_mean_size": 0.0, "mean_absolute_difference_in_changes_between_members_as_percent_of_their_mean_size": 11.8}, "PBEsol against r²SCAN": {"on_each_member's_sign": {"agree": 2, "disagree": 0}, "on_each_pair's_order": {"agree": 1, "disagree": 0}, "mean_difference": 0.005, "mean_absolute_difference_as_percent_of_the_mean_size": 0.0, "mean_absolute_difference_in_changes_between_members_as_percent_of_their_mean_size": 17.6}}}, {"quantity": "shift from free EtSH's C bonded to 2 H, C and S, in eV", "methods_and_checks": ["Plane-wave PAW DFT in VASP 6.6.1, as the difference of total energies with and without a core hole, corrected on a surface for the hole's periodic images. Each functional takes the same structure, which r²SCAN+rVV10 in our DFT code relaxed, mostly from a learned potential's proposal. Each element's binding energies are tied to one measured line, so the functionals' agreement on their size shows little, and it's their changes between members that test them. The runs have a frozen core, and on our test molecules r²SCAN's 2p shifts of Al, Si, P and S were on average 6 to 7% larger than all-electron PySCF's, by up to 0.6 eV, and some metals' were off by as large a share or more. A small shift whose initial- and final-state parts nearly cancel can be off by a larger one. A member with unlike atoms of an element gives the sort that its note names. Unless the quantity names an element, that atom can be of another element from one member to the next, as the one that binds comes first. Outside metals each face has its own zero, its vacuum level, so a change of binding energy between faces includes that of their potentials, and spectra wouldn't show it as it stands. Members can differ in their site and coverage, and their own records have the known errors."], "members": [{"member": "bare NiSi(010), in the setting Pnma, whose b is the shortest axis", "note": "1s of C in C2H5S, bonded to 2 H, C and S; counted from free EtSH's C bonded to 2 H, C and S; its sort is unchecked against measurements", "r²SCAN": -1.81, "RPBE": -1.97, "PBEsol": -1.88}, {"member": "bare RuAl(110)", "note": "1s of C in C2H5S, bonded to 2 H, C and S; counted from free EtSH's C bonded to 2 H, C and S; its sort is unchecked against measurements", "r²SCAN": -2.29, "RPBE": -2.37, "PBEsol": -2.24}], "agreement": {"margin": 0.1, "all methods": {"on_each_member's_sign": {"agree": 2, "disagree": 0}, "on_each_pair's_order": {"agree": 1, "disagree": 0}}, "RPBE against r²SCAN": {"on_each_member's_sign": {"agree": 2, "disagree": 0}, "on_each_pair's_order": {"agree": 1, "disagree": 0}, "mean_difference": -0.12, "mean_absolute_difference_as_percent_of_the_mean_size": 5.9, "mean_absolute_difference_in_changes_between_members_as_percent_of_their_mean_size": 16.7}, "PBEsol against r²SCAN": {"on_each_member's_sign": {"agree": 2, "disagree": 0}, "on_each_pair's_order": {"agree": 1, "disagree": 0}, "mean_difference": -0.01, "mean_absolute_difference_as_percent_of_the_mean_size": 2.9, "mean_absolute_difference_in_changes_between_members_as_percent_of_their_mean_size": 25.0}}}, {"quantity": "shift from free EtSH's C bonded to 3 H and C, in eV", "methods_and_checks": ["Plane-wave PAW DFT in VASP 6.6.1, as the difference of total energies with and without a core hole, corrected on a surface for the hole's periodic images. Each functional takes the same structure, which r²SCAN+rVV10 in our DFT code relaxed, mostly from a learned potential's proposal. Each element's binding energies are tied to one measured line, so the functionals' agreement on their size shows little, and it's their changes between members that test them. The runs have a frozen core, and on our test molecules r²SCAN's 2p shifts of Al, Si, P and S were on average 6 to 7% larger than all-electron PySCF's, by up to 0.6 eV, and some metals' were off by as large a share or more. A small shift whose initial- and final-state parts nearly cancel can be off by a larger one. A member with unlike atoms of an element gives the sort that its note names. Unless the quantity names an element, that atom can be of another element from one member to the next, as the one that binds comes first. Outside metals each face has its own zero, its vacuum level, so a change of binding energy between faces includes that of their potentials, and spectra wouldn't show it as it stands. Members can differ in their site and coverage, and their own records have the known errors."], "members": [{"member": "bare NiSi(010), in the setting Pnma, whose b is the shortest axis", "note": "1s of C in C2H5S, bonded to 3 H and C; counted from free EtSH's C bonded to 3 H and C; its sort is unchecked against measurements", "r²SCAN": -1.01, "RPBE": -1.13, "PBEsol": -1.07}, {"member": "bare RuAl(110)", "note": "1s of C in C2H5S, bonded to 3 H and C; counted from free EtSH's C bonded to 3 H and C; its sort is unchecked against measurements", "r²SCAN": -1.38, "RPBE": -1.46, "PBEsol": -1.36}], "agreement": {"margin": 0.1, "all methods": {"on_each_member's_sign": {"agree": 2, "disagree": 0}, "on_each_pair's_order": {"agree": 1, "disagree": 0}}, "RPBE against r²SCAN": {"on_each_member's_sign": {"agree": 2, "disagree": 0}, "on_each_pair's_order": {"agree": 1, "disagree": 0}, "mean_difference": -0.1, "mean_absolute_difference_as_percent_of_the_mean_size": 8.4, "mean_absolute_difference_in_changes_between_members_as_percent_of_their_mean_size": 10.8}, "PBEsol against r²SCAN": {"on_each_member's_sign": {"agree": 2, "disagree": 0}, "on_each_pair's_order": {"agree": 1, "disagree": 0}, "mean_difference": -0.02, "mean_absolute_difference_as_percent_of_the_mean_size": 3.3, "mean_absolute_difference_in_changes_between_members_as_percent_of_their_mean_size": 21.6}}}, {"quantity": "shift from the substrate's own line, of a surface atom that the species has changed, in eV", "methods_and_checks": ["Plane-wave PAW DFT in VASP 6.6.1, as the difference of total energies with and without a core hole, corrected on a surface for the hole's periodic images. Each functional takes the same structure, which r²SCAN+rVV10 in our DFT code relaxed, mostly from a learned potential's proposal. Each element's binding energies are tied to one measured line, so the functionals' agreement on their size shows little, and it's their changes between members that test them. The runs have a frozen core, and on our test molecules r²SCAN's 2p shifts of Al, Si, P and S were on average 6 to 7% larger than all-electron PySCF's, by up to 0.6 eV, and some metals' were off by as large a share or more. A small shift whose initial- and final-state parts nearly cancel can be off by a larger one. A member with unlike atoms of an element gives the sort that its note names. Unless the quantity names an element, that atom can be of another element from one member to the next, as the one that binds comes first. Outside metals each face has its own zero, its vacuum level, so a change of binding energy between faces includes that of their potentials, and spectra wouldn't show it as it stands. Members can differ in their site and coverage, and their own records have the known errors."], "members": [{"member": "bare NiSi(010), in the setting Pnma, whose b is the shortest axis", "note": "2p3/2 of surface Si bonded to 4 Ni and Si, and to S of the species; its sort is unchecked against measurements", "r²SCAN": 0.0, "RPBE": -0.03, "PBEsol": -0.01}, {"member": "bare RuAl(110)", "note": "3d5/2 of surface Ru bonded to 6 Al and 4 Ru, and to S of the species; its sort is unchecked against measurements", "r²SCAN": 0.34, "RPBE": 0.3, "PBEsol": 0.3}], "agreement": {"margin": 0.1, "all methods": {"on_each_member's_sign": {"agree": 1, "disagree": 0, "too_close_to_tell": 1}, "on_each_pair's_order": {"agree": 1, "disagree": 0}}, "RPBE against r²SCAN": {"on_each_member's_sign": {"agree": 1, "disagree": 0, "too_close_to_tell": 1}, "on_each_pair's_order": {"agree": 1, "disagree": 0}, "mean_difference": -0.035, "mean_absolute_difference_as_percent_of_the_mean_size": 20.6, "mean_absolute_difference_in_changes_between_members_as_percent_of_their_mean_size": 2.9}, "PBEsol against r²SCAN": {"on_each_member's_sign": {"agree": 1, "disagree": 0, "too_close_to_tell": 1}, "on_each_pair's_order": {"agree": 1, "disagree": 0}, "mean_difference": -0.025, "mean_absolute_difference_as_percent_of_the_mean_size": 14.7, "mean_absolute_difference_in_changes_between_members_as_percent_of_their_mean_size": 8.8}}}]}